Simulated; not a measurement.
{"material": "amorphous Al₅₂Si₃₇Zr₁₁ oxide", "family": "amorphous high-κ oxides", "design": {"base": "Al", "second": "Zr", "second_percent": 11, "third": "Si", "third_percent": 37, "fourth": null, "fourth_percent": 0, "nitrogen": 0}, "nominal_atomic_percent": {"Al": 18.98, "O": 63.5, "Si": 13.5, "Zr": 4.01}, "method": "One cell of this glass, which learned potentials quenched from the melt and DFT then relaxed. One cell's values scatter about the glass's. Springs kept the hot anions from pairing. So fast a quench leaves more disorder than a real glass has, and the composition may really crystallise or unmix. VASP then calculated the cells in r²SCAN+rVV10 at one k-point, without spin. A cell counts as relaxed if no force is over 0.15 eV/Å. A learned potential proposes how the ions follow a strain or a field, and directions in which it slides are pinned. That can leave one cell's modulus a fifth too high. The moduli are Voigt's averages, an upper bound. Neighbours are counted within 1.32 times the cation's usual distance to its three nearest anions, and their means are over the cations. The mean bond length averages each kind of bond's median. The formation energy is from the elements' crystals and molecules, whose runs had their own cutoff and k-meshes, with no correction. The electrons' responses are plain r²SCAN's. The spectrum is of independent electrons on a finer mesh, with the empty bands raised by HSE06's shift. Tauc's line is fitted where α is 30,000 to 200,000 per cm, and no gap is given where it ends well below the cells' lowest transitions. The index is at 633 nm, from ε∞ in a finite field, with that spectrum's dispersion.", "check_against_measurements": {"summary": "Against measurements on dense films and bulk glasses of oxides and oxynitrides, this method's mean error, and its root-mean-square error in a change, were: density 1% low and 5% (45 cases); Young's modulus 18% low and 21% (29 cases); index 1% high and 3% (34 cases); dielectric constant κ 3% low and 37% (76 cases); Tauc gap 13% low and 23% (31 cases, and 1 with no value). Over amorphous materials of all sorts, they were 1% high and 2% for 50 bond lengths, and 1% high and 13% for 53 coordination numbers. No formation energy or thermal conductivity was compared.", "properties": {"density": {"bar": "met", "least_change_taken_as_resolved": "12%"}, "Young's modulus": {"bar": "missed, with an error in a change of 21% (23% among films), against a bar of 11% and 64% for predicting no change", "least_change_taken_as_resolved": "26%"}, "refractive index": {"bar": "missed, with an error in a change of 4.1% among films, against a bar of 3.5% and 19% for predicting no change", "least_change_taken_as_resolved": "7%"}, "dielectric constant κ": {"bar": "missed, with an error in a change of 37% (45% among films), against a bar of 15% and 90% for predicting no change", "least_change_taken_as_resolved": "57%"}, "Tauc gap": {"bar": "missed, with an error in a change of 23%, against a bar of 9% and 39% for predicting no change", "least_change_taken_as_resolved": "26%"}, "mean bond length": {"bar": "missed, with an error in a change of 2.7% among films, against a bar of 2% and 22% for predicting no change", "least_change_taken_as_resolved": "4%"}, "mean coordination number": {"bar": "missed, with an error in a change of 13% (15% among films), against a bar of 10% and 69% for predicting no change", "least_change_taken_as_resolved": "17%"}}}, "atoms_in_the_cell": {"Al": 18, "O": 61, "Si": 13, "Zr": 4}, "density_g_per_cm3": 3.147, "youngs_modulus_gpa": 103.669, "mean_coordination": 4.571, "mean_bond_length_angstrom": 1.812, "formation_energy_ev_per_atom": -3.119, "static_dielectric_constant": 7.981, "refractive_index": 1.673, "tauc_gap_ev": 5.525, "bulk_modulus_gpa": 79.159, "shear_modulus_gpa": 40.441, "electronic_dielectric_constant": 2.752, "hse06_gap_between_levels_at_gamma_ev": 5.278, "failures": [], "structure_from_the_learned_potential": {"cubic_cell_side_angstrom": 10.505, "positions_angstrom": {"Al": [[3.311, 8.569, 3.903], [1.63, 1.546, 5.083], [6.456, 5.903, 8.487], [0.795, 7.934, 7.921], [4.827, 3.321, 7.471], [2.65, 6.364, 6.031], [4.527, 1.016, 4.954], [7.242, 9.139, 9.899], [5.952, 9.111, 4.619], [3.974, 3.797, 4.691], [1.119, 4.247, 3.956], [7.277, 4.285, 5.812], [9.368, 5.63, 7.278], [4.766, 8.138, 8.675], [8.366, 6.167, 10.322], [6.085, 1.167, 9.92], [6.525, 0.639, 7.338], [8.953, 7.521, 5.474]], "O": [[10.012, 2.012, 8.932], [6.603, 3.744, 4.297], [6.085, 3.652, 1.708], [4.57, 1.461, 0.184], [4.318, 9.956, 4.023], [2.869, 0.453, 5.823], [5.883, 0.163, 5.744], [4.166, 9.304, 7.54], [0.33, 9.044, 1.394], [1.49, 8.509, 3.566], [1.466, 9.44, 7.436], [10.01, 7.221, 6.962], [6.872, 1.425, 2.657], [2.885, 8.15, 5.634], [4.06, 5.064, 3.395], [6.741, 9.243, 3.114], [6.76, 5.364, 10.293], [8.274, 5.801, 5.858], [8.619, 0.466, 4.396], [2.291, 1.866, 1.44], [7.521, 8.654, 5.587], [3.52, 7.742, 9.865], [6.205, 4.528, 7.266], [4.273, 4.961, 0.22], [8.795, 10.219, 1.916], [0.599, 2.023, 6.46], [0.956, 6.444, 2.097], [1.435, 5.966, 4.582], [1.974, 6.597, 7.655], [4.64, 2.292, 3.599], [0.428, 8.225, 9.617], [0.025, 4.301, 7.296], [1.096, 3.722, 10.379], [2.223, 1.236, 9.438], [4.479, 2.555, 5.952], [9.896, 9.21, 5.462], [3.684, 5.028, 5.951], [0.89, 0.848, 3.721], [6.451, 7.749, 9.102], [2.89, 9.922, 0.776], [7.67, 1.89, 10.248], [10.118, 1.789, 0.959], [1.673, 6.093, 10.449], [9.123, 10.217, 9.885], [8.389, 3.074, 6.433], [6.554, 10.147, 0.692], [0.859, 3.996, 2.171], [5.755, 1.998, 8.225], [3.534, 7.514, 2.426], [3.225, 3.709, 8.309], [8.517, 7.95, 0.131], [8.299, 5.897, 8.584], [9.617, 5.348, 0.61], [5.048, 7.488, 4.343], [2.29, 3.102, 4.512], [6.338, 10.218, 8.828], [9.671, 7.293, 3.853], [8.227, 0.298, 7.082], [5.861, 6.283, 1.98], [10.166, 3.742, 4.677], [4.745, 6.393, 8.139]], "Si": [[0.95, 2.651, 1.144], [0.67, 5.233, 0.909], [4.702, 6.496, 3.084], [9.946, 3.198, 6.167], [3.086, 0.951, 0.32], [7.214, 10.419, 2.175], [9.864, 8.942, 0.122], [0.713, 7.074, 3.56], [6.117, 2.776, 3.067], [9.164, 1.399, 10.152], [5.682, 5.008, 0.972], [8.521, 10.075, 5.712], [2.844, 9.502, 6.669]], "Zr": [[1.302, 2.626, 8.46], [3.193, 5.594, 9.167], [10.137, 9.944, 3.401], [2.216, 8.085, 0.833]]}}, "structure_relaxed_by_dft": {"cubic_cell_side_angstrom": 10.496, "positions_angstrom": {"Al": [[3.32, 8.531, 3.936], [1.632, 1.518, 5.075], [6.45, 5.89, 8.451], [0.769, 7.947, 8.039], [4.803, 3.362, 7.424], [2.603, 6.329, 6.089], [4.526, 1.008, 4.942], [7.226, 9.136, 9.804], [5.956, 9.114, 4.618], [3.953, 3.775, 4.672], [1.109, 4.223, 3.944], [7.294, 4.297, 5.777], [9.377, 5.631, 7.282], [4.722, 8.064, 8.655], [8.334, 6.187, 10.31], [6.087, 1.194, 9.864], [6.559, 0.722, 7.289], [8.961, 7.543, 5.516]], "O": [[10.001, 2.075, 8.893], [6.675, 3.685, 4.27], [6.115, 3.64, 1.697], [4.58, 1.464, 0.161], [4.312, 9.932, 4.04], [2.857, 0.43, 5.835], [5.906, 0.193, 5.717], [4.172, 9.269, 7.54], [0.375, 9.054, 1.48], [1.503, 8.478, 3.621], [1.469, 9.421, 7.484], [9.986, 7.251, 7.026], [6.919, 1.388, 2.581], [2.872, 8.103, 5.665], [4.073, 5.044, 3.407], [6.719, 9.223, 3.093], [6.715, 5.396, 10.275], [8.297, 5.813, 5.849], [8.628, 0.438, 4.297], [2.298, 1.89, 1.431], [7.531, 8.681, 5.579], [3.497, 7.716, 9.869], [6.194, 4.556, 7.196], [4.236, 4.943, 0.293], [8.803, 10.03, 1.804], [0.595, 2.004, 6.439], [0.931, 6.429, 2.135], [1.404, 5.93, 4.619], [1.937, 6.589, 7.715], [4.678, 2.264, 3.58], [0.384, 8.291, 9.73], [0.058, 4.313, 7.244], [1.097, 3.738, 10.348], [2.21, 1.224, 9.443], [4.451, 2.542, 5.932], [9.913, 9.23, 5.472], [3.633, 4.985, 5.959], [0.926, 0.811, 3.698], [6.445, 7.752, 8.99], [2.907, 9.92, 0.802], [7.655, 1.93, 10.225], [10.106, 1.788, 0.936], [1.628, 6.119, 10.465], [9.127, 10.259, 9.844], [8.385, 3.099, 6.455], [6.54, 10.116, 0.631], [0.841, 3.991, 2.159], [5.751, 2.052, 8.188], [3.52, 7.482, 2.448], [3.225, 3.695, 8.316], [8.465, 7.972, 0.116], [8.291, 5.857, 8.583], [9.572, 5.36, 0.626], [5.049, 7.48, 4.363], [2.285, 3.069, 4.476], [6.402, 10.272, 8.754], [9.659, 7.317, 3.88], [8.262, 0.402, 7.005], [5.881, 6.27, 2.01], [10.147, 3.689, 4.644], [4.703, 6.317, 8.174]], "Si": [[0.949, 2.658, 1.119], [0.634, 5.246, 0.926], [4.707, 6.485, 3.1], [9.94, 3.186, 6.154], [3.097, 0.953, 0.327], [7.211, 10.354, 2.109], [9.766, 9.039, 0.283], [0.708, 7.055, 3.6], [6.161, 2.733, 3.038], [9.15, 1.44, 10.096], [5.679, 4.999, 0.989], [8.532, 10.105, 5.669], [2.833, 9.47, 6.687]], "Zr": [[1.328, 2.613, 8.428], [3.151, 5.553, 9.23], [10.171, 9.894, 3.399], [2.192, 8.092, 0.849]]}}, "run_times": ["melt and quench on the learned potential PET-MAD-S 1.6 (with VASP's single points, to correct its pressure), 6 runs (96 to 104 atoms): 5,818 to 6,575 s each on 4 vCPUs (AMD EPYC).", "r²SCAN+rVV10 relaxation in VASP, 6 runs (96 to 104 atoms): 252 to 437 s each on 16 vCPUs (AMD EPYC, Intel Xeon).", "r²SCAN response to a field in VASP, 4 runs (96 to 104 atoms): 1,052 to 1,850 s each on 16 vCPUs (AMD EPYC).", "r²SCAN+rVV10 force constants in VASP, 4 runs (96 to 104 atoms): 416 to 2,084 s each on 16 vCPUs (AMD EPYC).", "r²SCAN+rVV10 elastic constants in VASP, 6 runs (96 to 104 atoms): 586 to 3,967 s each on 16 vCPUs (AMD EPYC).", "HSE06 levels in VASP, 4 runs (96 to 104 atoms): 127 to 161 s each on 16 vCPUs (AMD EPYC).", "r²SCAN optical spectrum in VASP, 4 runs (96 to 104 atoms): 405 to 668 s each on 16 vCPUs (AMD EPYC)."]}